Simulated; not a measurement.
{"formula": "Ca3Mg2Cu2P4", "space_group": "P-3m1", "property": "infrared spectrum", "method": {"name": "r²SCAN, from the harmonic vibrations at Γ and the Born charges", "program": "dft", "known_error": "In our tests of r²SCAN on 200 measured infrared and Raman lines of 41 crystals, half of the frequencies were within 1.6% and nine in ten within 7%, soft ones worst, but no intensity was compared with a measurement."}, "notes": ["By symmetry, the optical modes are 5A1g + 5Eg, seen in Raman spectra alone; and 5A2u + 5Eu, seen in infrared spectra alone.", "Only a few kinds of bond are examined in naming a mode's motion, so it may also stretch others.", "The lines are at their harmonic, transverse frequencies. Stability away from Γ wasn't calculated. Intensities are areas, averaged over directions and for a mole of the formula as it's written. A relative one has the largest as 100, and is null where symmetry forbids the line. Brackets give the direction of the field that is absorbed. Only the main shares of the kinetic energy are given."], "caution": "Some of these results are doubtful; see the notes after them.", "structure": {"cell": {"a": 4.104, "c": 14.827}, "sites": [["Ca", "1a", 0, 0, 0], ["Ca", "2c", 0, 0, 0.2617], ["Mg", "2d", "1/3", "2/3", 0.4369], ["Cu", "2d", "1/3", "2/3", 0.8685], ["P", "2d", "1/3", "2/3", 0.1309], ["P", "2d", "1/3", "2/3", 0.6175]], "relaxed_in": "r²SCAN", "starting_structure": "a calculated one, made by putting other elements into a structure from the Materials Project or the Crystallography Open Database and relaxing it with the learned potential PET-OMat"}, "values": {"infrared_active_lines": 10, "strongest_line_cm-1": 210, "its_intensity_km_per_mol": 1628, "total_intensity_km_per_mol": 5179, "highest_polar_longitudinal_frequency_cm-1": 389, "lines": [{"frequency_cm-1": 76, "symmetry": "Eg", "relative_intensity": null, "raman_active": true, "kinetic_energy": "Cu 54%, Ca 22%, P 22%"}, {"frequency_cm-1": 82, "symmetry": "Eu (⊥ c)", "relative_intensity": 0, "raman_active": false, "kinetic_energy": "P 36%, Mg 25%, Cu 23%"}, {"frequency_cm-1": 103, "symmetry": "A1g", "relative_intensity": null, "raman_active": true, "kinetic_energy": "Cu 82%"}, {"frequency_cm-1": 111, "symmetry": "A2u (∥ c)", "relative_intensity": 0, "raman_active": false, "kinetic_energy": "Cu 46%, P 27%, Mg 21%"}, {"frequency_cm-1": 137, "symmetry": "Eg", "relative_intensity": null, "raman_active": true, "kinetic_energy": "Ca 41%, P 25%, Cu 23%"}, {"frequency_cm-1": 158, "symmetry": "Eu (⊥ c)", "relative_intensity": 0, "raman_active": false, "kinetic_energy": "Ca 83%"}, {"frequency_cm-1": 172, "symmetry": "A2u (∥ c)", "relative_intensity": 2, "raman_active": false, "kinetic_energy": "P 49%, Cu 23%, Ca 21%"}, {"frequency_cm-1": 174, "symmetry": "Eu (⊥ c)", "relative_intensity": 37, "raman_active": false, "kinetic_energy": "Ca 69%, Cu 17%"}, {"frequency_cm-1": 178, "symmetry": "A1g", "relative_intensity": null, "raman_active": true, "kinetic_energy": "Ca 41%, P 38%, Cu 17%"}, {"frequency_cm-1": 193, "symmetry": "Eg", "relative_intensity": null, "raman_active": true, "kinetic_energy": "P 36%, Ca 35%, Mg 26%"}, {"frequency_cm-1": 210, "symmetry": "A2u (∥ c)", "relative_intensity": 100, "raman_active": false, "kinetic_energy": "Ca 54%, P 44%"}, {"frequency_cm-1": 240, "symmetry": "A1g", "relative_intensity": null, "raman_active": true, "kinetic_energy": "P 77%"}, {"frequency_cm-1": 263, "symmetry": "Eu (⊥ c)", "relative_intensity": 71, "raman_active": false, "kinetic_energy": "P 77%, Cu 20%", "motion": "stretches Cu–P"}, {"frequency_cm-1": 265, "symmetry": "Eg", "relative_intensity": null, "raman_active": true, "kinetic_energy": "P 78%, Cu 21%", "motion": "stretches Cu–P"}, {"frequency_cm-1": 268, "symmetry": "A2u (∥ c)", "relative_intensity": 0, "raman_active": false, "kinetic_energy": "Ca 84%"}, {"frequency_cm-1": 286, "symmetry": "A1g", "relative_intensity": null, "raman_active": true, "kinetic_energy": "Mg 82%"}, {"frequency_cm-1": 307, "symmetry": "A1g", "relative_intensity": null, "raman_active": true, "kinetic_energy": "P 67%, Ca 33%"}, {"frequency_cm-1": 343, "symmetry": "A2u (∥ c)", "relative_intensity": 16, "raman_active": false, "kinetic_energy": "Mg 52%, P 42%", "motion": "stretches Mg–P"}, {"frequency_cm-1": 358, "symmetry": "Eu (⊥ c)", "relative_intensity": 91, "raman_active": false, "kinetic_energy": "Mg 52%, P 48%", "motion": "stretches Mg–P"}, {"frequency_cm-1": 364, "symmetry": "Eg", "relative_intensity": null, "raman_active": true, "kinetic_energy": "Mg 61%, P 39%", "motion": "stretches Mg–P"}]}, "ground_state": {"method": "r²SCAN", "program": "dft", "energy_above_hull_meV_per_atom": 16, "magnetic_order": "none"}, "notes_on_the_results": {"notes": ["The second strongest line, at 358 cm⁻¹, is 91% as strong as the strongest, so a small error could make them change places.", "The Born charges, as means over directions and each element's atoms, are 2.44 for Ca, 1.74 for Mg, 0.33 for Cu and −2.87 for P.", "The remaining notes are on the crystal's structure and ground state.", "At its size, the gap in r²SCAN is typically 20 to 40% too narrow, by our tests, and can be under half the real one."]}, "run_times": {"this_property": ["r²SCAN DFPT Γ-point phonons, permittivity and Born charges with their ground state (11 atoms, 98 k-points, 576-point k-mesh for the density and further k-points of its own for the field's response): 59 s on 16 vCPUs (AMD EPYC)."]}}